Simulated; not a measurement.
{"formula": "Sr2AgAuP2", "space_group": "P-6m2", "property": "optical response and colour of a metal", "method": {"name": "r²SCAN", "program": "dft", "known_error": "In our tests on 21 metals, its reflectance near 633 nm missed the measured one by 4 percentage points in the median, but by 19 to 28 in copper, TiN and AuAl₂, and in an earlier test by 38 in VN."}, "notes": ["The spectrum is that of independent particles, without local fields or spin–orbit coupling. The free electrons' damping isn't calculated, but taken as 0.1 eV. The transitions between bands are smeared by 0.1 eV, and their lifetimes, which would smooth peaks and dips, are left out.", "A reflectance is a flat surface's at normal incidence, and the colour is that of its mirror reflection in daylight. They and ε are means over polarisations. The film is free-standing and has that mean ε, and the sunlight is AM1.5G. The sphere is far smaller than the wavelength, and a value for a range is a mean over photon energy."], "caution": "Some of these results are doubtful; see the notes after them.", "structure": {"cell": {"a": 4.373, "c": 8.411}, "sites": [["Sr", "2g", 0, 0, 0.2501], ["Ag", "1c", "1/3", "2/3", 0], ["Au", "1f", "2/3", "1/3", 0.5], ["P", "1d", "1/3", "2/3", 0.5], ["P", "1e", "2/3", "1/3", 0]], "relaxed_in": "r²SCAN", "starting_structure": "a calculated one from the Open Quantum Materials Database"}, "values": {"unscreened_plasma_energy_of_free_electrons_eV": null, "polarisation_of_plasmon_and_onset": "none, as they are those of the mean ε", "lowest_plasmon_eV": null, "interband_onset_eV": null, "reflectance_percent": {"450 nm": 46, "550 nm": 45, "633 nm": 36, "650 nm": 36}, "permittivity_at_633_nm": {"ε1": 15, "ε2": 4.5}, "interband_ε2": {"0.5 eV": 8.7, "0.75 eV": 4.9, "1 eV": 4.0, "1.25 eV": 3.5, "1.5 eV": 3.6, "2 eV": 4.5, "3 eV": 13, "5 eV": 7.4}, "colour_CIELAB": {"L*": 72, "a*": -7, "b*": -3, "C*": 8}, "sunlight_absorbed_by_an_opaque_piece_percent": 63, "daylight_through_a_10_nm_film_percent": 32, "width_of_hyperbolic_range_eV": 0.0, "absorption_of_a_small_sphere_in_water_um2_per_um3": {"400 to 700 nm": 8.8, "700 to 1350 nm": 1.8}, "mean_interband_ε2_from_800_to_2500_nm": 4.5}, "ground_state": {"method": "r²SCAN", "program": "dft", "energy_above_hull_meV_per_atom": 2, "magnetic_order": "none"}, "notes_on_the_results": {"notes": ["In this method it is a semimetal, whose few free carriers depend on how the Fermi level is smeared. Their plasma energy comes out about 0.6 eV (0.8 across c and 0.2 along c), which is too rough to count as a value, and the plasmon gets none either.", "Up to 8 eV, the mean ε₂ of the transitions between bands has a local peak of 19 at 2.5 eV. It is already over 1 at 0.3 eV, the lowest energy that is looked at, so no onset is given.", "At 633 nm, depending on the polarisation, it reflects 37% across c and 34% along c, a contrast of 4 points by the unrounded values.", "The absorption of a small sphere of it in water has no strong, clear peak between 0.5 and 5 eV, but rises to 59 μm² per μm³ by 5 eV. The sphere's plasmon needs ε₁ near −3.5 and a small ε₂.", "From 5.95 eV to 7.42 eV, ε₁ is negative for one polarisation and positive for another, and that is the widest of several such stretches. But to count as hyperbolic it has to be larger in size than ε₂ in both, and no such range is 0.05 eV wide. Within that stretch it comes nearest at 6.68 eV, where ε is −0.68 + 4.3i across c and 1.0 + 4.3i along c."]}, "run_times": {"this_property": ["r²SCAN single point with independent-particle optics (6 atoms, 500 k-points, 50 empty bands, k·p interpolation between the k-points): 27 min on 4 vCPUs (AMD EPYC)."]}}